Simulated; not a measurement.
{"formula": "CoSn(SO4)2", "space_group": "P-1", "property": "Bader charges", "method": {"name": "r²SCAN+U (U = 2.3 eV on Co), with Bader's analysis of the density", "program": "our DFT code", "known_error": "In our tests on over 100 crystals, our DFT code's and VASP's mean charges of an element differed by 0.01 e in the median, and by about 0.3 e at most, in perchlorates, where our DFT code's match a calculation with all the electrons."}, "notes": ["A Bader charge is not an oxidation state: in a salt it's usually smaller, and in an alloy it also counts how the atoms share the space.", "Our own script averages the atoms' charges, and gives any maximum of the density on a bond between two like atoms of a non-metal or metalloid to those atoms.", "The values leave out spin–orbit coupling.", "The remaining notes are on the crystal's structure and ground state.", "The crystal's structure is within 0.1 Å of space group C2/m.", "In our tests on oxides, the gap in r²SCAN with a U missed measured ones by 0.5 eV on average, and was about as often too wide as too narrow.", "r²SCAN+U can choose the wrong magnetic order, or give one to a crystal that really has none.", "With a U, an order of the d orbitals can distort a crystal far more than it really does."], "structure": {"cell": {"a": 4.807, "b": 4.83, "c": 7.403, "alpha": 87.06, "beta": 86.69, "gamma": 65.9}, "sites": [["Co", "1a", 0, 0, 0], ["Sn", "1b", 0, 0, 0.5], ["S", "2i", 0.3674, 0.3687, 0.7787], ["O", "2i", 0.237, 0.7078, 0.7876], ["O", "2i", 0.2472, 0.2459, 0.9327], ["O", "2i", 0.2934, 0.7509, 0.2123], ["O", "2i", 0.2984, 0.2942, 0.6001]], "relaxed_in": "r²SCAN+U (U = 2.3 eV on Co)", "starting_structure": "a calculated one from the Alexandria database"}, "values": {"mean_charges_e": {"Co": 1.53, "Sn": 1.64, "S": 4.08, "O": -1.42}, "mean_basin_volumes_Å3": {"Co": 9.2, "Sn": 20.2, "S": 3.5, "O": 14.8}}, "ground_state": {"method": "r²SCAN+U", "program": "our DFT code", "energy_above_hull_meV_per_atom": 49, "magnetic_order": "antiferromagnetic"}, "notes_on_the_results": {"notes": ["The remaining notes are on the crystal's structure and ground state.", "The crystal's relaxation began in space group C2/m with 12 atoms in the primitive cell, and didn't keep that symmetry."]}, "run_times": {"this_property": ["Our DFT code, r²SCAN+U single point with Bader charges (24 atoms, 128 k-points, spin-polarised): 54 s on 16 vCPUs (AMD EPYC)."]}}